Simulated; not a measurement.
{"title": "On bare amorphous HfO₂, BCl₃ converts the oxide: one Hf atom leaves with Cl ligands, and the rest of the reagent stays", "sort": "conversion", "process": "A model of a step in thermal atomic layer etching. Materials and reagents are varied systematically, so this pair needn't be a known or workable etch.", "surface": "bare amorphous HfO₂. The reacting atom is one of the top Hf atoms, chosen for its low coordination. It starts with 5 O as neighbours.", "notation": "Each energy is that of its equation's right side less the left, so it's negative where energy is released. What isn't in square brackets is a gas.", "series": [{"series": "On oxides, BCl₃ converts the oxide: a metal atom leaves with Cl ligands, and the rest of the reagent stays", "what_changes": "the surface", "here": "bare amorphous HfO₂"}, {"series": "On bare amorphous HfO₂, a reagent converts the oxide: one Hf atom leaves with Cl ligands, and the rest of the reagent stays", "what_changes": "the reagent", "here": "BCl₃"}], "method": {"slab": "The slab was cut from a glass that the learned potential PET-MAD-S 1.6 quenched from the melt, and that r²SCAN+rVV10 relaxed to zero stress. Its lower part is held, and carries three split water molecules. That potential placed the water, and annealed the slab, and r²SCAN+rVV10 then chose among several forms. For this record DFT relaxed all but the 49 held atoms of the slab's 93 (Hf₂₈H₆O₅₉), in a periodic cell of 11.05 by 10.82 Å at 92° (1.19 nm²) that is 30 Å high.", "dft": "Plane-wave PAW DFT in our DFT code, with a cutoff of 570 eV (around which the plane waves fade out), the Γ point alone, Gaussian smearing of 0.02 eV and a dipole correction. Each gas is one molecule in a box, at the same cutoff. Structures were converged on r²SCAN+rVV10's own forces, to 0.03 eV/Å unless a doubt says otherwise, by our optimiser, in which a learned potential only chooses the next point. Each energy is then a single point with a search for lower electronic states, magnetic ones included. The values in HSE06-D3(BJ), rev-vdW-DF2, RPBE and ωB97M-V are such single points on r²SCAN+rVV10's structures, and not those methods' own minima or saddles. RPBE has no dispersion term, so can put a state that dispersion binds, as it does a large adsorbed molecule, far too high.", "search": "Each changed surface was searched with the potential PET-MAD-S 1.6, learned from r²SCAN without spin, with D3(BJ) added, in 672 relaxations from random starts, short hot dynamics, ligands placed anew and hops of anions. Only forms in which every ligand is whole and bonded to some metal atom or the new centre, and no other metal atom has moved by over 1.6 Å, were counted. Those counts include a deeper search, from new starts and with more moves of anions, for the surface with 2 B in place of its Hf atom, and 2 Cl adsorbed. Molecules' shapes and spins were searched with the learned potential OrbMol-v2. DFT relaxed the lowest one or few of each, and its own lowest is given. A lower form may exist."}, "known_errors": ["This sort of step hasn't been checked against measurements on surfaces.", "A search with twice the effort and another seed led DFT to a form of one of the changed surfaces over 0.1 eV lower in 11 of 46 repeated cases (by up to 1.33 eV). Those repeats were made without any deeper search. On halides, slabs with 1.5 to 2.1 times the atoms changed 12 cases' energies by 0.076 eV on average (2.1% of their mean size), and by at most 0.22. VASP, on the same structures and where it found the same total moments, changed 26 cases' energies by 0.035 eV on average (1.3% of their mean size), and by at most 0.18. A finer k-mesh changed 24 cases' energies by 0.007 eV on average (0.2% of their mean size), and by at most 0.08.", "With two or more ligands on the atom, one search alone can miss a far lower form. ", "Molecules and crystals passed our check of the changes between like cases, against measured or tabulated enthalpies, which include the vibrations that these energies lack. r²SCAN+rVV10's mean errors, with their shares of the enthalpies' mean size, were 0.17 eV (5%) for 19 sublimations of halides, 0.10 eV (9%) for 13 gaseous dimers and adducts, 0.31 eV (33%) for 9 gas reactions that each exchange two to four F for Cl (half of it from InF₃ alone) and 0.33 eV (35%) for 4 reactions that form gaseous acetylacetonates. In the first two groups its values mostly lie above the enthalpies. On r²SCAN+rVV10's structures the four shares were 4, 8, 50 and 52% in HSE06-D3(BJ); 11, 10, 39 and 46% in rev-vdW-DF2; 43, 42, 41 and 53% in RPBE; 4, 5, 35 and 24% in ωB97M-V.", "Energies are electronic ones, extrapolated to no smearing, with no zero-point, thermal or entropy terms and no spin–orbit coupling. They hold for this slab and coverage, and the slab's size wasn't varied for this case.", "These are differences between minima. No barrier was calculated, nor any decomposition of the ligands, and each gas is the one written molecule, though some would condense or form larger ones.", "A conversion counts from the free reagent and the bare surface, so it includes the binding of all that stays. The merely adsorbed reagent may lie far lower, so a negative value doesn't show that the oxide is etched."], "doubts": ["This is one patch of 1.2 nm² of one glass, whose sites differ from each other and from other patches'."], "values": [{"quantity": "energy of the conversion", "definition": "[the starting surface] + 2 BCl₃ → [the surface with 2 B in place of its Hf atom, and 2 Cl adsorbed] + HfCl₄", "eV": {"r²SCAN+rVV10": -4.41, "HSE06-D3(BJ)": -4.48, "rev-vdW-DF2": -4.0, "RPBE": -3.18, "ωB97M-V": -4.45}, "agreement": "The 4 methods with dispersion agree on the sign, and span 0.48 eV, or 11% of r²SCAN+rVV10's value. RPBE, without dispersion, has the same sign as r²SCAN+rVV10."}], "notes": ["In the converted surface, 2 of the surface's own O have changed site. That state's energy includes this, on which the methods can differ much."], "states": {"about": "All of these are r²SCAN+rVV10's, unless a key names another method. An atom's number is its place in the cell, and a bonded neighbour is any atom within about 1.3 times the sum of the covalent radii. A slab's gap and edges are those of the whole thin slab at its k-points, surface states and underside included, so they aren't the material's own. Where a molecule has no bound empty level, its LUMO is a state of its box. The dipole is the whole cell's, and is positive where its positive end is on top. Numbers differ from state to state. Positions are those of the reacting atom, its ligands and their bonded neighbours, or of the atoms around a vacancy, with the vacuum along +z.", "each": [{"state": "the starting surface", "formula": "Hf₂₈H₆O₅₉", "bonded_neighbours_Å": {"Hf84": "O68 2.01, O83 2.01, O54 2.02, O81 2.06, O78 2.22"}, "bonds_that_tie_it_to_the_surface_Å": {"Hf84": [2.01, 2.01, 2.02, 2.06, 2.22]}, "bader_charges_e": {"Hf84": 2.67}, "gap_eV": {"r²SCAN+rVV10": 4.29, "HSE06-D3(BJ)": 5.35}, "band_edges_from_the_vacuum_eV": {"r²SCAN+rVV10": {"highest_filled": -7.09, "lowest_empty": -2.8}, "HSE06-D3(BJ)": {"highest_filled": -7.79, "lowest_empty": -2.43}}, "dipole_e_Å": -0.37, "positions_Å": "O54 0.50 6.81 13.90; O68 3.05 8.14 14.26; O78 0.85 4.96 15.83; O81 3.36 5.31 15.56; O83 0.99 8.44 15.93; Hf84 1.97 6.80 15.29"}, {"state": "BCl₃", "formula": "BCl₃", "bonded_neighbours_Å": {"B1": "Cl4 1.74, Cl3 1.74, Cl2 1.74"}, "bader_charges_e": {"B1": 2.12, "Cl4": -0.71}}, {"state": "the surface with 2 B in place of its Hf atom, and 2 Cl adsorbed", "formula": "Hf₂₇B₂H₆O₅₉Cl₂", "other_starts_relaxed_by_dft_lie_higher_by_eV": [0.13, 0.34, 0.38, 0.43, 0.48], "bonded_neighbours_Å": {"B93": "O83 1.34, O81 1.38, O78 1.41, Hf79 2.59", "B94": "O70 1.34, O83 1.40, O68 1.42"}, "bonds_that_tie_it_to_the_surface_Å": {"B93": [1.34, 1.38, 1.41], "B94": [1.34, 1.4, 1.42]}, "ligands'_bonds_to_metal_atoms_Å": ["Cl: Cl95–Hf64 2.69, Cl95–Hf69 2.49", "Cl: Cl96–Hf55 2.54, Cl96–Hf71 2.62"], "bader_charges_e": {"B93": 2.43, "B94": 2.44, "Cl95": -0.67, "Cl96": -0.7, "sum over the ligands": -1.37}, "gap_eV": {"r²SCAN+rVV10": 4.45, "HSE06-D3(BJ)": 5.57}, "band_edges_from_the_vacuum_eV": {"r²SCAN+rVV10": {"highest_filled": -7.15, "lowest_empty": -2.69}, "HSE06-D3(BJ)": {"highest_filled": -7.85, "lowest_empty": -2.28}}, "dipole_e_Å": -0.42, "positions_Å": "Hf55 5.14 3.44 15.89; Hf64 2.31 10.06 14.84; O68 3.39 8.21 14.30; Hf69 -1.06 8.51 14.67; O70 5.23 7.08 15.45; Hf71 7.27 6.57 15.22; O78 1.07 5.00 15.84; Hf79 1.92 3.12 15.03; O81 3.19 4.34 16.33; O83 2.88 6.67 15.95; B93 2.39 5.43 16.10; B94 3.92 7.30 15.26; Cl95 0.64 8.72 16.48; Cl96 6.60 5.03 17.23"}, {"state": "HfCl₄", "formula": "HfCl₄", "bonded_neighbours_Å": {"Hf1": "Cl5 2.30, Cl4 2.30, Cl2 2.30, Cl3 2.30"}, "bader_charges_e": {"Hf1": 2.39, "Cl2": -0.6, "Cl3": -0.6, "Cl4": -0.6, "Cl5": -0.6}, "homo_lumo_gap_eV": {"r²SCAN+rVV10": 5.88, "HSE06-D3(BJ)": 6.82}, "positions_Å": "Hf1 7.74 7.34 7.63; Cl2 6.15 6.39 6.27; Cl3 7.35 9.60 7.80; Cl4 7.63 6.39 9.72; Cl5 9.83 6.98 6.74"}]}, "run_times": ["r²SCAN+rVV10 relaxation in our DFT code, with the learned potential PET-MAD choosing the steps, 7 runs (93 to 96 atoms): 36 to 85 s each on 16 vCPUs (AMD EPYC).", "r²SCAN+rVV10 single point in our DFT code, with a search for lower electronic states, 7 runs (93 to 96 atoms): 104 to 167 s each on 16 vCPUs (AMD EPYC, AMD EPYC 9R45, Intel Xeon).", "search for low forms with the learned potential PET-MAD and D3(BJ), 4 runs (96 atoms): 1,923 to 3,373 s each on 16 vCPUs (AMD EPYC, Intel Xeon).", "search for low forms with the learned potential PET-MAD and D3(BJ) (93 atoms): 1,671 s on 32 vCPUs (AMD EPYC).", "rev-vdW-DF2 single point in our DFT code, with a search for lower electronic states, 2 runs (93 to 96 atoms): 45 to 70 s each on 16 vCPUs (AMD EPYC, Intel Xeon).", "RPBE single point in our DFT code, with a search for lower electronic states, 2 runs (93 to 96 atoms): 38 to 84 s each on 16 vCPUs (AMD EPYC).", "HSE06-D3(BJ) single point in our DFT code, with a search for lower electronic states (93 atoms): 17 s on one H200.", "ωB97M-V single point in our DFT code, with a search for lower electronic states (93 atoms): 49 s on one H200.", "search for a molecule's low forms with the learned potential OrbMol-v2, 2 runs (4 to 5 atoms): 9 to 10 s each on 8 vCPUs (AMD EPYC, Intel Xeon).", "r²SCAN+rVV10 relaxation of a molecule in our DFT code, with the learned potential OrbMol-v2 choosing the steps, 2 runs (4 to 5 atoms): 14 to 17 s each on 16 vCPUs (AMD EPYC).", "r²SCAN+rVV10 single point of a molecule in our DFT code, with a search for lower electronic states, 2 runs (4 to 5 atoms): 34 to 41 s each on 8 vCPUs (AMD EPYC).", "rev-vdW-DF2 single point of a molecule in our DFT code, with a search for lower electronic states, 2 runs (4 to 5 atoms): 20 to 23 s each on 8 vCPUs (AMD EPYC).", "RPBE single point of a molecule in our DFT code, with a search for lower electronic states, 2 runs (4 to 5 atoms): 12 to 15 s each on 8 vCPUs (AMD EPYC).", "HSE06-D3(BJ) single point of a molecule in our DFT code, with a search for lower electronic states (4 atoms): 23 s on 8 vCPUs (AMD EPYC).", "ωB97M-V single point of a molecule in our DFT code, with a search for lower electronic states (4 atoms): 93 s on 8 vCPUs (AMD EPYC).", "HSE06-D3(BJ) single point in our DFT code, with a search for lower electronic states (96 atoms): 475 s on 16 vCPUs (AMD EPYC).", "ωB97M-V single point in our DFT code, with a search for lower electronic states (96 atoms): 1,431 s on 16 vCPUs (AMD EPYC).", "HSE06-D3(BJ) single point of a molecule in our DFT code, with a search for lower electronic states (5 atoms): 12 s on one H100.", "ωB97M-V single point of a molecule in our DFT code, with a search for lower electronic states (5 atoms): 16 s on one H200."]}